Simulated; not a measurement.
{"formula": "Hf3Rh4Zn", "space_group": "R-3m", "property": "optical response and colour of a metal", "method": {"name": "r²SCAN", "program": "dft", "known_error": "In our tests on 21 metals, its reflectance near 633 nm missed the measured one by 4 percentage points in the median, but by 19 to 28 in copper, TiN and AuAl₂, and in an earlier test by 38 in VN."}, "notes": ["The spectrum is that of independent particles, without local fields or spin–orbit coupling. The free electrons' damping isn't calculated, but taken as 0.1 eV. The transitions between bands are smeared by 0.1 eV, and their lifetimes, which would smooth peaks and dips, are left out.", "A reflectance is a flat surface's at normal incidence, and the colour is that of its mirror reflection in daylight. They and ε are means over polarisations. The film is free-standing and has that mean ε, and the sunlight is AM1.5G. The sphere is far smaller than the wavelength, and a value for a range is a mean over photon energy. The dip is the lowest clear local minimum from 390 to 750 nm, and its place is only rough.", "The lowest plasmon is taken as the first energy at which ε₁ rises through zero with an ε₂ under 2, or under 5 if that zero is sharp. The strongest peak of energy loss can lie far higher. Over 8 eV ε₁ often grazes zero, so the plasmon can be many eV wide, and another zero could have counted. Its energy hasn't been tested against measurement."], "values": {"unscreened_plasma_energy_of_free_electrons_eV": 4.6, "polarisation_of_plasmon_and_onset": "none, as they are those of the mean ε", "lowest_plasmon_eV": 12.57, "interband_onset_eV": null, "reflectance_percent": {"450 nm": 38, "550 nm": 36, "633 nm": 39, "650 nm": 39}, "permittivity_at_633_nm": {"ε1": 4.0, "ε2": 11}, "dip_in_reflectance": {"wavelength_nm": 530, "reflectance_percent": 36}, "interband_ε2": {"0.5 eV": 49, "0.75 eV": 27, "1 eV": 16, "1.25 eV": 13, "1.5 eV": 12, "2 eV": 11, "3 eV": 14, "5 eV": 15}, "colour_CIELAB": {"L*": 67, "a*": 3, "b*": -2, "C*": 4}, "sunlight_absorbed_by_an_opaque_piece_percent": 49, "daylight_through_a_10_nm_film_percent": 39, "width_of_hyperbolic_range_eV": 0.0, "absorption_of_a_small_sphere_in_water_um2_per_um3": {"400 to 700 nm": 12, "700 to 1350 nm": 9.5}, "mean_interband_ε2_from_800_to_2500_nm": 20}, "structure": {"cell": {"a": 4.514, "c": 22.181}, "sites": [["Hf", "3a", 0, 0, 0], ["Hf", "6c", 0, 0, 0.2435], ["Rh", "6c", 0, 0, 0.1217], ["Rh", "6c", 0, 0, 0.3729], ["Zn", "3b", 0, 0, 0.5]], "relaxed_in": "r²SCAN", "starting_structure": "a guess, made by putting other elements into a known structure and scaling its cell"}, "ground_state": {"method": "r²SCAN", "program": "dft", "energy_above_hull_meV_per_atom": 43, "magnetic_order": "none"}, "notes_on_the_results": {"notes": ["The mean ε₁ first rises through zero at 1.62 eV, but with an ε₂ of 12 that is too damped to count as a plasmon. The lowest zero that is sharp, or has little loss, is the plasmon at 12.57 eV.", "Up to 8 eV, the mean ε₂ of the transitions between bands has a local peak of 19 at 4.7 eV. It is already over 1 at 0.3 eV, the lowest energy that is looked at, so no onset is given. A clear window, in which it stays under 1 just above the plasmon, is looked for only where the plasmon lies under 5 eV.", "At 633 nm, depending on the polarisation, it reflects 38% across c and 40% along c, a contrast of 2 points.", "Between 0.5 and 5 eV, a small sphere of it in water absorbs with its most prominent peak at 1.64 eV, where its cross-section for each volume is 14 μm² per μm³ and ε is 0.14 + 10i for the polarisation that absorbs most. By 5 eV that cross-section has risen further, to 35. The sphere's plasmon needs ε₁ near −3.5 and a small ε₂.", "From 1.38 eV to 1.63 eV, ε₁ is negative for one polarisation and positive for another, and that is the widest of several such stretches. But to count as hyperbolic it has to be larger in size than ε₂ in both, and no such range is 0.05 eV wide. Within that stretch it comes nearest at 1.61 eV, where ε is −0.46 + 10i across c and 0.47 + 14i along c."]}, "run_times": {"this_property": ["r²SCAN single point with independent-particle optics (8 atoms, 500 k-points, 155 bands, k·p interpolation between the k-points): 1.9 min on 4 vCPUs (Intel Xeon)."]}}